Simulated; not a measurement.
{"formula": "Ba2CaGa2O6", "space_group": "I4/mmm", "property": "effective masses", "method": {"name": "r²SCAN without spin–orbit coupling or phonons, as the bare bands' conductivity masses, averaged over each edge's carriers at 300 K", "program": "The DFT code and BoltzTraP2 26.3.1", "known_error": "In our tests against HSE06 with spin–orbit coupling, r²SCAN's mean masses were 8% off for the electrons of 12 semiconductors and 13% off for the holes of nine, which were mostly too light."}, "notes": ["A carrier's mass is the harmonic mean over directions.", "The distance to the next band is the least at one k-point, among the states within 0.1 eV of the edge.", "Values are capped at 50 mₑ. A heavier mass is only rough, and the interpolation's noise can make it far too light.", "Coordinates of k are in the reciprocal axes of the conventional cell.", "The remaining notes are on the crystal's structure and ground state.", "The gap in r²SCAN is typically 20 to 30% too narrow, by our tests."], "caution": "Some of these results are doubtful; see the notes after them.", "structure": {"cell": {"a": 3.892, "c": 20.43}, "sites": [["Ba", "4e", 0, 0, 0.1782], ["Ca", "2a", 0, 0, 0], ["Ga", "4e", 0, 0, 0.4062], ["O", "4e", 0, 0, 0.3133], ["O", "8g", 0, 0.5, 0.0748]], "relaxed_in": "r²SCAN", "starting_structure": "a calculated one from the Open Quantum Materials Database"}, "values": {"electron_mass_mₑ": 0.39, "electron_masses_by_direction_mₑ": {"in the ab plane": 0.3, "along c": 0.97}, "electron_density_of_states_mass_mₑ": 0.42, "effective_density_of_conduction_states_at_300_K_per_cm3": 6.9e+18, "conduction_bottom_at": "Γ", "distance_to_the_next_conduction_band_eV": 1.6, "hole_mass_mₑ": 1.2, "hole_masses_by_direction_mₑ": {"in the ab plane": 0.83, "along c": "over 50"}, "hole_density_of_states_mass_mₑ": 2.2, "effective_density_of_valence_states_at_300_K_per_cm3": 8.3e+19, "valence_top_at": "zone-boundary point k = (0.5, 0.5, 0.5)", "distance_to_the_next_valence_band_eV": 0.18}, "ground_state": {"method": "r²SCAN", "program": "dft", "energy_above_hull_meV_per_atom": 65, "magnetic_order": "none"}, "notes_on_the_results": {"notes": ["Holes, whose edge lies at the zone-boundary point k = (0.5, 0.5, 0.5): 0.83 mₑ in the ab plane and 55000 along c, with a harmonic mean of 1.24. Their density-of-states mass, with all bands and valleys, is 2.22 mₑ. At the edge's own wavevector, the next band lies 0.23 eV lower. Among the states within 0.1 eV of the edge, that vertical distance falls to about 0.18 eV.", "HSE06 puts the valence top at zone-boundary point k = (0.5, 0.5, 0), so the holes' masses may differ from these."]}, "run_times": {"this_property": ["r²SCAN single point with band energies, 3 runs (11 atoms, 64 k-points): from 7 s (bands at 1 k-point) to 13 s (bands at 54 k-points) on 4 vCPUs (AMD EPYC), summing to 32 s.", "r²SCAN single point with band energies, 4 runs (11 atoms, 64 k-points): from 9 s to 13 s (both of those: bands at 320 k-points) on 16 vCPUs (AMD EPYC), summing to 44 s.", "BoltzTraP2, band interpolation and Boltzmann transport (11 atoms, 4 bands, 407 irreducible k-points): 18 s on 4 vCPUs (Intel Xeon).", "Together these used 15 vCPU-minutes."]}}